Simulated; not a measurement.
{"formula": "La5Pb3I", "space_group": "P6_3/mcm", "property": "optical response and colour of a metal", "method": {"name": "r²SCAN", "program": "dft", "known_error": "In our tests on 21 metals, its reflectance near 633 nm missed the measured one by 4 percentage points in the median, but by 19 to 28 in copper, TiN and AuAl₂, and in an earlier test by 38 in VN."}, "notes": ["The spectrum is that of independent particles, without local fields or spin–orbit coupling. The free electrons' damping isn't calculated, but taken as 0.1 eV. The transitions between bands are smeared by 0.1 eV, and their lifetimes, which would smooth peaks and dips, are left out.", "A reflectance is a flat surface's at normal incidence, and the colour is that of its mirror reflection in daylight. They and ε are means over polarisations. The film is free-standing and has that mean ε, and the sunlight is AM1.5G. The sphere is far smaller than the wavelength, and a value for a range is a mean over photon energy.", "These are the figures of the magnetic order that is given, and can change much with that order. The plasma energy and colour can be far off if the moments are false. r²SCAN misplaces the f levels of La, so the transitions from or to them are unreliable.", "The lowest plasmon is taken as the first energy at which ε₁ rises through zero with an ε₂ under 2, or under 5 if that zero is sharp. The strongest peak of energy loss can lie far higher. Over 8 eV ε₁ often grazes zero, so the plasmon can be many eV wide, and another zero could have counted. Its energy hasn't been tested against measurement.", "The remaining notes are on the crystal's structure and ground state.", "r²SCAN can give a metal moments that are too large, or that the real one lacks, and can choose the wrong order."], "caution": "The crystal's structure or ground state is in some doubt; see the notes after the results.", "values": {"unscreened_plasma_energy_of_free_electrons_eV": 1.46, "least_unscreened_plasma_energy_over_polarisations_eV": 1.19, "polarisation_of_plasmon_and_onset": "along c", "lowest_plasmon_eV": 8.08, "interband_onset_eV": null, "reflectance_percent": {"450 nm": 42, "550 nm": 48, "633 nm": 46, "650 nm": 45}, "permittivity_at_633_nm": {"ε1": 8.1, "ε2": 17}, "interband_ε2": {"0.5 eV": 19, "0.75 eV": 20, "1 eV": 26, "1.25 eV": 20, "1.5 eV": 17, "2 eV": 17, "3 eV": 11, "5 eV": 7.4}, "colour_CIELAB": {"L*": 74, "a*": -3, "b*": 5, "C*": 6}, "sunlight_absorbed_by_an_opaque_piece_percent": 53, "daylight_through_a_10_nm_film_percent": 27, "width_of_hyperbolic_range_eV": 0.0, "absorption_of_a_small_sphere_in_water_um2_per_um3": {"400 to 700 nm": 15, "700 to 1350 nm": 5.4}, "mean_interband_ε2_from_800_to_2500_nm": 21}, "structure": {"cell": {"a": 9.863, "c": 7.207}, "sites": [["La", "4d", "1/3", "2/3", 0], ["La", "6g", 0.2769, 0, 0.25], ["Pb", "6g", 0.6157, 0, 0.25], ["I", "2b", 0, 0, 0]], "relaxed_in": "r²SCAN", "starting_structure": "a measured one from the Crystallography Open Database"}, "ground_state": {"method": "r²SCAN", "program": "dft", "energy_above_hull_meV_per_atom": 0, "magnetic_order": "ferromagnetic"}, "notes_on_the_results": {"notes": ["The free electrons' plasma energy is 1.46 eV (1.2 across c and 1.9 along c). The plasmon is given for light polarised along c, where the crystal conducts best. That polarisation's ε₁ first rises through zero at 0.39 eV, but with an ε₂ of 29 that is too damped to count as a plasmon. The lowest zero that is sharp, or has little loss, is the plasmon at 8.08 eV.", "Up to 8 eV, the mean ε₂ of the transitions between bands has local peaks of 26 at 1.0 eV and 14 at 3.9 eV. For light polarised along c, the ε₂ of the transitions between bands is already over 1 at 0.3 eV, the lowest energy that is looked at, so no onset is given. A clear window, in which it stays under 1 just above the plasmon, is looked for only where the plasmon lies under 5 eV.", "At 633 nm, depending on the polarisation, it reflects 47% across c and 44% along c, a contrast of 2 points by the unrounded values.", "The absorption of a small sphere of it in water has no strong, clear peak between 0.5 and 5 eV, but rises to 72 μm² per μm³ by 5 eV. The sphere's plasmon needs ε₁ near −3.5 and a small ε₂.", "From 3.81 eV to 3.99 eV, ε₁ is negative for one polarisation and positive for another, and that is the widest of several such stretches. But to count as hyperbolic it has to be larger in size than ε₂ in both, and no such range is 0.05 eV wide. Within that stretch it comes nearest at 3.90 eV, where ε is 1.4 + 15i across c and −1.2 + 13i along c.", "The remaining notes are on the crystal's structure and ground state.", "Its volume ends 6% larger than in the measured structure from which it began, which is beyond the usual error."]}, "run_times": {"this_property": ["r²SCAN single point with independent-particle optics (18 atoms, 175 k-points, 281 empty bands, spin-polarised): 1.8 h on 16 vCPUs (AMD EPYC)."]}}